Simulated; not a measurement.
{"property": "capture of carriers at a defect's level", "host": "wurtzite AlN", "formula": "AlN", "space_group": "P6_3mc", "defect": "O on a site of N next to O on a site of N", "symbol": "O_N–O_N", "level": "(-1/-2)", "series": ["Capture at the levels of O_N–O_N in wurtzite AlN", "Capture at the (-1/-2) level of O_N in wurtzite AlN, alone and with a neighbouring defect"], "method": "Every value is calculated by DFT, and not measured, in our plane-wave PAW DFT code. Each is under its method's name: the screened hybrid HSE06; DD-r²SCAN, which is r²SCAN with a share of 1/ε∞ = 0.236 of unscreened exact exchange; the middle-range hybrid HISS; or plain r²SCAN, whose gap is too narrow. The cell has 160 sites, on r²SCAN's lattice, with one mean-value k-point and smooth cutoffs centred on 510 eV (HSE06 and HISS) and 540 eV (DD-r²SCAN and r²SCAN). Each charge's start came from a search of many sites, shapes and spins in r²SCAN and HSE06, on an earlier build. HSE06 relaxed those starts. To find two states that a downhill path joins, one charge's structure is then given the other charge and relaxed. Each method relaxed both states at those spins, and followed each along the line through the minima, with closed shells kept unpolarised. Lower electronic states were searched for at both minima's structures, and not at the other points. The points take a looser SCF tolerance than the default, which moved a test's energy by under 0.2 meV. Where the carrier leaves its orbital on the defect, the difference of the two curves is extended as a straight line. Levels have Kumagai and Oba's correction (Phys. Rev. B 89, 195205), and count from that method's own band edges. The ions beyond the cell are added, as a second vibration that a point charge displaces, to the relaxation energies, Huang–Rhys factors, light, barriers and cross-sections. Cross-sections follow Alkauskas, Yan and Van de Walle (Phys. Rev. B 90, 075202), on each method's anharmonic curves. All take HSE06's electron–phonon coupling with the bands within 26 meV of the edge, uncorrected for the cell's charge, and a point charge's Sommerfeld factor at HSE06's harmonic mean mass. That analysis is by our own code. There is no spin–orbit coupling, dispersion term, vibrational entropy or narrowing of the gap by vibrations.", "lab_check": {"result": "This kind missed most of the marks that were set before it was compared with measurements. Only its levels passed. The figures are HSE06's, mostly for Si, Ge and GaN, and no gate oxide or silicon nitride was checked.", "levels": "Passed in HSE06 and DD-r²SCAN, and missed in the other two. 55 of 57 were found, and missed by 0.13 eV on average (10% of the gap), and by up to 0.67. DD-r²SCAN's missed by 0.13, HISS's by 0.18 and r²SCAN's by 0.28. Differences within a host missed by 0.14 eV, which is 90% of their mean size, though those over 0.2 eV had the right sign in 93% of pairs. The only three in oxides (Ga₂O₃ and ZnO) were all about 0.4 eV too shallow (34 to 71% of their depth). HSE06's gaps of GaN and AlN are 8% too narrow, and the other hybrids' 5 to 16% too wide. Oxides' gaps may be further off.", "relaxation_energies": "Missed. 20 were too large by 0.17 eV on average (53% of the measured mean), as an offset and not a factor, and the other hybrids' were larger still. In GaN about 0.07 eV of that comes from how the measured ones are defined. Changes within a host were good to 28%, and those over 0.1 eV had the right sign in 96% of pairs. Ten phonon energies were 37% too low, largely as they leave out the ions beyond the cell.", "light": "Missed. All 16 energies were too low, by 0.45 eV on average (17%; DD-r²SCAN's missed by 12% and HISS's by 11%) and by up to 1.3 in ZnO, though changes over 0.2 eV within a host all had the right sign. Ten widths in GaN were within 11% on average, but their order was unreliable.", "cross_sections": "Missed badly. 30 of 44 got a value. The 16 that release under three times their relaxation energy were off by a median factor of 10, and by up to 10⁵. The other 14 were off by a median factor of about 6,000, and by up to 10¹⁰ or more, nearly all too low, as were all 7 at attractive centres.", "barriers": "Missed. The cross-sections' own had a value for only 11, which missed by 0.02 eV on average, or as much as their size. Of the 16 classical barriers on the curves, 8 were under 0.1 eV, and the rest were 0.12 to 2.3 eV. So a high barrier or a small cross-section here doesn't show that the real capture is slow."}, "known_error": "A random sample, of 69 levels of 25 defects, was repeated in HSE06 in a cell about twice as large, at one k-point. In gaps over 2 eV the levels moved by 0.3% of the gap on average, the relaxation energies by 1.5% of their mean and the barriers by 5% of theirs. In narrower gaps those were 1.3%, 7% and 27%, the last mostly in a few cases. Cross-sections typically moved under twofold, but at worst by over 10⁵ (in Ge). By the later, fuller set of those repeats, about one in nine distances between the minima, and one in seven Huang–Rhys factors, moved by 10% or more. Searching 26 crossings in all coordinates changed their barriers by about 20% of their mean, and lowered 5 by over 0.1 eV. In a small cell, VASP's HSE06 repeated 172 sums of the two relaxation energies to 0.3% of their mean in the wider gaps, and to 0.5% in the narrower. In one more it ended in another electronic state, and was 55% higher. A barrier that rests on an extended curve is rough. Searching 61 defects again, with three times the random moves, found a lower state at 7 of their 183 stable charges (4%).", "definitions": "Q is the mass-weighted distance along the straight line from the higher charge's minimum (x = 0) to the lower's (x = 1). A charge's relaxation energy is its energy at the other's structure above its own minimum. Its phonon energy is from the cell's curvature along Q about that minimum, and its Huang–Rhys factor counts the phonons in its relaxation. A barrier on the curves is the least classical energy at which the two states meet, with the carrier at its band's edge. Tunnelling or a crossing off the line can make a real activation energy far lower, and a repulsive centre's field adds to it. Marcus's is (released − λ)²/4λ, for the mean relaxation energy λ, where the two are within twofold. A capture is inverted if it releases more than the final charge's relaxation energy. Light's energies are vertical ones, between the level and that band's edge. They're given where they lie in the gap and both charges keep the carrier on the defect, and don't show that it glows. A width is at half height, for a Gaussian. It takes one vibration along the line for all those in the cell, and so is narrower than they would give wherever soft and stiff ones both take part. A cross-section is for direct capture by many phonons alone, into one final structure, and is the coefficient over √(3kT/m), with the density-of-states mass. It leaves out capture through excited or hydrogen-like states, other vibrations, Auger capture and light, so a real one can be far larger. The carrier is taken to be in its band, though many oxides trap holes by themselves. A host's atom between the sites, with an empty site beside it, has sometimes just swung aside by about 1 Å, with its bonds whole. A small v is a vacancy.", "notes_with_values_in_HSE06_unless_they_name_another_method": ["Some of these results are doubtful; see the notes after them."], "band_gap_eV": {"HSE06": 5.59, "DD-r²SCAN": 6.65, "HISS": 6.62, "r²SCAN": 4.91}, "level_above_valence_band_eV": {"HSE06": 5.42, "DD-r²SCAN": 6.08, "HISS": 6.04, "r²SCAN": 4.94}, "distance_between_the_minima_u½Å": {"HSE06": 5.56, "DD-r²SCAN": 5.77, "HISS": 5.78, "r²SCAN": 5.69}, "longest_move_of_an_atom_Å": {"HSE06": 1.06, "DD-r²SCAN": 1.11, "HISS": 1.12, "r²SCAN": 1.08}, "part_of_each_relaxation_energy_from_ions_beyond_the_cell_eV": 0.2, "states": [{"charge": -1, "net_spin_μB": 1, "structure_in_HSE06": "One O lies between the sites, with 3 Al at 1.80 to 1.91 Å. One O lies 0.32 Å from a 4-fold site of N, with 3 Al at 1.79 to 1.85 Å. A 4-fold site of N is empty, 1.12 Å from the O and 3.41 Å from the O. Those two atoms are 2.49 Å apart. Of the host's other atoms, these have drawn together: Al–Al from 3.11 to 2.54 Å.", "relaxation_energy_eV": {"HSE06": 0.94, "DD-r²SCAN": 0.97, "HISS": 1.0, "r²SCAN": 0.94}, "phonon_energy_meV": {"HSE06": 49, "DD-r²SCAN": 52, "HISS": 52, "r²SCAN": 49}, "Huang_Rhys_factor": {"HSE06": 17.0, "DD-r²SCAN": 17.0, "HISS": 17.0, "r²SCAN": 17.0}}, {"charge": -2, "net_spin_μB": 0, "structure_in_HSE06": "One O lies between the sites, with 3 Al at 1.72 to 1.84 Å. One O lies 0.65 Å from a 4-fold site of N, with 3 Al at 1.74 to 1.88 Å. A 4-fold site of N is empty, 1.68 Å from the O and 3.71 Å from the O. Those two atoms are 2.30 Å apart. Of the host's other atoms, these have drawn together: Al–Al from 3.11 to 2.52 Å.", "relaxation_energy_eV": {"HSE06": 1.2, "DD-r²SCAN": 1.32, "HISS": 1.36, "r²SCAN": 1.16}, "phonon_energy_meV": {"HSE06": 43, "DD-r²SCAN": 46, "HISS": 46, "r²SCAN": 44}, "Huang_Rhys_factor": {"HSE06": 25.0, "DD-r²SCAN": 26.0, "HISS": 27.0, "r²SCAN": 24.0}}], "electron_capture": {"reaction": "O_N–O_N(-1) + e⁻ → O_N–O_N(-2)", "centre": "repulsive", "energy_released_eV": {"HSE06": 0.17, "DD-r²SCAN": 0.57, "HISS": 0.58, "r²SCAN": -0.04}, "Marcus's_barrier_eV": {"HSE06": 0.19, "DD-r²SCAN": 0.07, "HISS": 0.08, "r²SCAN": 0.28}, "absorbed_light_that_frees_the_carrier_eV": {"HSE06": 1.11, "DD-r²SCAN": 1.54, "HISS": 1.58, "r²SCAN": 0.9}, "direct_multiphonon_cross_section_at_300_K_cm²": {"HSE06": "under 1e-24", "DD-r²SCAN": "under 1e-24", "HISS": "under 1e-24", "r²SCAN": "under 1e-24"}, "in_HSE06": {"coupling_eV_per_u½Å": 0.009, "coupling_taken_at": "O_N–O_N(-2)", "Sommerfeld_factor_at_300_K": 0.0077}}, "hole_capture": {"reaction": "O_N–O_N(-2) + h⁺ → O_N–O_N(-1)", "centre": "attractive", "energy_released_eV": {"HSE06": 5.42, "DD-r²SCAN": 6.08, "HISS": 6.04, "r²SCAN": 4.94}, "barrier_on_the_curves_eV": {"HSE06": "over 2.5", "DD-r²SCAN": "over 2.5", "HISS": "over 2.5", "r²SCAN": "over 2.5"}, "Marcus's_barrier_eV": {"HSE06": "over 2.5", "DD-r²SCAN": "over 2.5", "HISS": "over 2.5", "r²SCAN": "over 2.5"}, "emitted_light_eV": {"HSE06": 4.48, "DD-r²SCAN": 5.11, "HISS": 5.04, "r²SCAN": 4.0}, "its_width_at_0_K_eV": {"HSE06": 0.4, "DD-r²SCAN": 0.4, "HISS": 0.4, "r²SCAN": 0.4}, "doubts_on_the_cross_section": "In HSE06 the capture releases over three times its relaxation energy, where one vibration gives far too little, and other routes usually take over. An attractive centre often captures much faster through its hydrogen-like states.", "direct_multiphonon_cross_section_at_300_K_cm²": {"HSE06": "under 1e-24", "DD-r²SCAN": "under 1e-24", "HISS": "under 1e-24", "r²SCAN": "under 1e-24"}, "in_HSE06": {"coupling_eV_per_u½Å": 0.0028, "coupling_taken_at": "O_N–O_N(-1)", "Sommerfeld_factor_at_300_K": 32.0}}, "agreement_between_methods": {"the_level_lies": {"in the gap's upper half": "HSE06, DD-r²SCAN and HISS", "outside the gap": "r²SCAN"}, "the_lower_barrier_on_the_curves_is": {"the electron's": "HSE06, DD-r²SCAN, HISS and r²SCAN"}, "the_electron's_capture_is": {"not inverted": "HSE06, DD-r²SCAN, HISS and r²SCAN"}, "the_hole's_capture_is": {"inverted": "HSE06, DD-r²SCAN, HISS and r²SCAN"}, "range_of_λ_among_the_hybrids_as_percent_of_its_mean": 10}, "atoms_in_HSE06": {"orbital_that_takes_the_carrier": "By Löwdin's projections at x = 0.44 and one k-point, which can make like atoms differ, it has 17% on Al1 (mostly p), 15% on Al4 (mostly p), 12% on Al7 (mostly p) and 11% on Al2 (mostly p), and 5% on the half of the atoms that is furthest from the defect.", "bonds_and_near_distances_that_change_most_Å_from_-1_to_-2": ["Al4–O1 1.801 → 2.788", "Al5–O1 2.790 → 1.836", "Al5–N2 1.885 → 2.019", "Al4–N1 1.882 → 1.987", "Al1–O1 1.803 → 1.721", "Al2–O1 1.909 → 1.836"], "columns": "atom | place at x = 0, in Å from the defect's middle | move to x = 1, in Å | moments at x = 0 and 1, in μB", "nearest_atoms": ["O1 | -0.50 0.21 -0.28 | 0.57 0.16 0.88 | 0.03 0.00", "O2 | 1.95 -0.05 0.11 | 0.28 0.02 -0.19 | 0.00 0.00", "Al1 | -0.43 -1.20 0.84 | 0.07 -0.05 0.17 | 0.13 0.00", "Al2 | -1.46 1.51 0.73 | 0.10 0.00 -0.11 | 0.15 0.00", "Al3 | 3.28 -1.06 0.76 | 0.08 -0.01 -0.02 | 0.00 0.00", "Al4 | -1.34 -0.13 -1.83 | -0.20 0.07 0.20 | 0.02 0.00", "Al5 | 1.66 1.67 0.73 | -0.16 -0.15 -0.04 | 0.00 0.00", "Al6 | 1.63 -0.16 -1.71 | 0.06 0.01 -0.06 | 0.00 0.00", "Al7 | -2.96 -1.07 0.89 | 0.10 -0.04 -0.10 | 0.15 0.00", "N1 | 0.16 -1.11 -2.41 | -0.08 0.10 0.14 | 0.00 0.00", "N2 | 3.23 2.54 0.17 | -0.06 -0.02 0.02 | 0.00 0.00"]}, "curves_in_HSE06": {"columns": "x | Q in u½Å | the cell's energy in eV above its own minimum, of O_N–O_N(-1) | of O_N–O_N(-2). Brackets mark a point that the curve leaves out, as one charge's electrons are changing their state there or before it, and a dash one that wasn't obtained.", "points": ["-0.39 | -2.19 | 2.661 | 3.613", "-0.31 | -1.74 | 1.448 | 2.428", "-0.22 | -1.25 | 0.631 | 1.635", "-0.16 | -0.88 | 0.279 | 1.294", "0.00 | 0.00 | 0.000 | 1.001", "0.11 | 0.62 | 0.079 | 1.018", "0.22 | 1.23 | 0.236 | 1.057", "0.33 | 1.85 | 0.381 | 1.033", "0.44 | 2.47 | 0.472 | 0.919", "0.56 | 3.09 | 0.512 | 0.729", "0.67 | 3.70 | 0.521 | 0.495", "0.78 | 4.32 | 0.531 | 0.260", "0.89 | 4.94 | 0.586 | 0.075", "1.00 | 5.56 | 0.741 | 0.000", "1.16 | 6.43 | 1.247 | 0.200", "1.27 | 7.03 | 1.869 | 0.627", "1.38 | 7.69 | 2.857 | 1.419", "1.50 | 8.36 | 4.227 | 2.605"]}, "host_crystal": {"primitive_cell_Å": ["3.1071 0.0000 0.0000", "-1.5536 2.6908 0.0000", "0.0000 0.0000 4.9789"], "supercell_matrix": [[-4, 0, 0], [1, -2, 2], [2, 5, 0]], "nearest_image_Å": 12.4, "means_over_directions_in_r²SCAN": {"optical_permittivity": 4.24, "static_permittivity": 8.23, "mean_longitudinal_optical_phonon_meV": 113}, "masses_of_one_band_and_valley_in_HSE06": {"electron": {"density_of_states": 0.3, "harmonic_mean": 0.3}, "hole": {"density_of_states": 1.6, "harmonic_mean": 0.64}}}, "notes_on_the_results": {"notes_with_values_in_HSE06_unless_they_name_another_method": ["In O_N–O_N(-1), O has left its site.", "O_N–O_N(-1) is never the lowest charge (a negative U), by at least 0.03 eV: 0 and -2 are equal at 5.44 eV from the valence band's edge.", "In O_N–O_N(-2), O has left its site.", "When the lowest O_N–O_N(-2) was given a hole, it relaxed to a state 0.08 eV above the lowest O_N–O_N(-1).", "In HSE06 an atom moves by over 0.6 Å, so one straight vibration describes the change only roughly.", "In DD-r²SCAN, HISS and r²SCAN a curve has a hump between the minima, so the straight line is a poor path, and its barriers, phonon energies and cross-sections may be far off.", "In r²SCAN the level lies outside the gap, so one of the two charges would give up its carrier to a band."]}, "run_times": ["HSE06 relaxation and search for lower electronic states in our DFT code, 4 runs (160 atoms): 18 to 24 s each on one H100.", "HSE06 in our DFT code: both charges' relaxations, the points of both curves, and the searches for lower electronic states (160 atoms): 199 s on one H100.", "HSE06 relaxation of the perfect supercell, and band edges in the primitive cell, in our DFT code (160 atoms): 10 s on one H200.", "HSE06 electron–phonon couplings with the band edges in our DFT code (160 atoms): 90 s on one H100.", "DD-r²SCAN in our DFT code: both charges' relaxations, the points of both curves, and the searches for lower electronic states (160 atoms): 230 s on one H100.", "DD-r²SCAN relaxation of the perfect supercell, and band edges in the primitive cell, in our DFT code (160 atoms): 15 s on one H200.", "HISS in our DFT code: both charges' relaxations, the points of both curves, and the searches for lower electronic states (160 atoms): 275 s on one H100.", "HISS relaxation of the perfect supercell, and band edges in the primitive cell, in our DFT code (160 atoms): 26 s on one H200.", "r²SCAN in our DFT code: both charges' relaxations, the points of both curves, and the searches for lower electronic states (160 atoms): 594 s on 32 vCPUs (Intel Xeon 6975P-C).", "r²SCAN relaxation of the perfect supercell, and band edges in the primitive cell, in our DFT code (160 atoms): 20 s on one H200."]}